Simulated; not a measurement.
{"formula": "SrZr4(PO4)6", "space_group": "R-3", "property": "point defect", "of": {"defect": "La on Sr's site"}, "method": {"name": "r²SCAN supercell at one k-point, searched from several starting structures in PBEsol, corrected for its size, and set against HSE06's band edges", "program": "VASP 6.6.1, with our DFT code for the band edges and the permittivity, and pydefect 0.10.1 for the correction"}, "notes": ["Charges from +1 to −1 were calculated, in a supercell of 105 atoms whose images lie 9.3 Å apart. There, at one mean-value k-point, away from Γ, VASP relaxed twelve defect structures with PBEsol, and then, with r²SCAN, the best at each charge that the defect held. A relaxation stops, often at its first step in the second functional, once it is predicted to gain under 4 meV more in the first or 8 meV in the second, and that gain is counted. One that runs out of steps may have up to 50 meV left. The size correction (after Kumagai and Oba) uses a static permittivity of 8.9 to 11.9 by axis.", "Each charge's spin was chosen at a k-point that splits degenerate levels, and in PBEsol unless another came close there, so a higher one may be the true one. Only the nearest neighbours are listed, so longer bonds may be left out.", "The remaining notes are on the crystal's structure and ground state.", "The gap in r²SCAN is typically 20 to 30% too narrow, by our tests."], "caution": "Some of these results are doubtful; see the notes after them.", "structure": {"cell": {"a": 8.738, "c": 23.458}, "sites": [["Sr", "3a", 0, 0, 0], ["Zr", "6c", 0, 0, 0.1496], ["Zr", "6c", 0, 0, 0.3559], ["P", "18f", 0.0083, 0.2907, 0.7476], ["O", "18f", 0.0025, 0.1822, 0.0881], ["O", "18f", 0.0035, 0.8086, 0.1972], ["O", "18f", 0.0568, 0.2201, 0.4029], ["O", "18f", 0.0652, 0.2187, 0.6975]], "relaxed_in": "r²SCAN", "starting_structure": "a calculated one from the Materials Project"}, "values": {"stable_charges": null, "transition_levels": null, "formation_energy_with_fermi_level_at_valence_band_top_eV": null, "formation_energy_with_fermi_level_in_mid_gap_eV": null}, "ground_state": {"method": "r²SCAN", "program": "our DFT code", "energy_above_hull_meV_per_atom": 0, "magnetic_order": "none"}, "notes_on_the_results": {"notes": ["The band edges are HSE06's, by our DFT code, 6.4 eV apart. Aligned by the mean electrostatic potential, HSE06's valence-band top lies 0.81 eV below r²SCAN's, and its conduction-band bottom 0.39 eV above r²SCAN's, whose gap is 5.21 eV with the supercell's settings. Unless it is said below, a deep level stays put while those edges move, so its depth changes by that edge's shift.", "The defect's levels aren't settled, since at a charge of 0 a run didn't finish or didn't settle.", "The study goes on without counting those runs of the defect, so none of the numbers below is settled. As the Fermi level rises through the gap, the defect's charge goes from +1 to 0, then −1. (+1/0) lies 5.35 eV above the valence-band top and 1.06 eV below the conduction-band bottom. (0/−1) lies 5.88 eV above the valence-band top and 0.53 eV below the conduction-band bottom. A missing state could only deepen the donor level.", "At a charge of +1, it has 6 O at 2.47 to 2.63 Å, where Sr had 6 O at 2.60 Å. At a charge of 0, with one unpaired electron and 92% of the atoms' spin on one Zr and one La, it has 6 O at 2.48 to 2.65 Å, where Sr had 6 O at 2.60 Å. At a charge of −1, with two unpaired electrons and 90% of the atoms' spin on two Zr and one La, it has 6 O at 2.54 to 2.57 Å, where Sr had 6 O at 2.60 Å.", "Formation energy, not settled: 0.05 eV with the Fermi level in mid-gap (−3.15 eV at the valence-band top and 1.67 eV at the conduction-band bottom), under the conditions of growth that favour the defect most, with chemical potentials, counted from the elements at 0 K, of −6.16 eV for La and −5.29 eV for Sr, in equilibrium with elemental P, solid ZrP₂O₇ (structure by analogy), solid Zr₂O(PO₄)₂ from the Materials Project and solid LaPO₄ from the Materials Project. Where the energy is below zero, the defect would form until it had moved the Fermi level.", "At a charge of 0 the defect can capture a hole from the valence-band top, which frees 5.35 eV. Its luminescence isn't settled, since its levels aren't, so these numbers are only for information. The atoms then move, by 5.0 amu^½ Å in mass-weighted distance, and give 1.24 eV to phonons, so the emission peaks at 4.12 eV. Of that relaxation, 0.39 eV is the correction for the cell's size, mostly for the ions' polarisation beyond it. The motion and its forces are only those within the cell. By the forces that set off that motion, the phonons' mean energy is 84 meV, and so the Huang–Rhys factor is 15. That makes the band 0.76 eV wide at half its height in the cold, and 0.79 eV at 300 K. The two states' parabolas cross 3.4 eV up, which is the classical barrier to capture without light. Any error in HSE06's gap passes into these energies.", "At a charge of 0 at least one starting structure didn't settle, or rearranged the whole cell, and is left out. Where La has a partly filled d or f shell, its levels are less sure, since r²SCAN misplaces such a shell."], "on_the_method": {"known_error": "Twenty donors' levels were 0.15 eV from measured ones on average, but the seven deeper than 0.1 eV were 0.4 off and the worst 1.4; formation energies were 0.5 eV off for Schottky and Frenkel pairs, nearly all in halides, and a like calculation of neutral oxygen vacancies was 0.8 eV off."}}, "run_times": {"this_property": ["Our DFT code, r²SCAN single point (35 atoms, 25 k-points): 13 s on 4 vCPUs (AMD EPYC).", "Our DFT code, HSE06 single point with band energies (35 atoms, 16 k-points, bands at 1 k-point): 96 s on 16 vCPUs (AMD EPYC).", "Our DFT code, r²SCAN single point with band energies (35 atoms, 50 k-points, bands at 4 k-points): 13 s on 16 vCPUs (AMD EPYC).", "Our DFT code, r²SCAN DFPT Γ-point phonons, permittivity and Born charges with their ground state (35 atoms, 25 k-points, further k-points of its own for the field's response): 83 s on 16 vCPUs (AMD EPYC).", "pydefect, finite-size charge corrections, 12 runs: 2 to 5 s each on 4 vCPUs (AMD EPYC), summing to 43 s.", "Its runs, timed or not, include those on the perfect crystal, and any on an element, but not those behind its hull of competing phases."]}}